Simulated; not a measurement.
{"material": "amorphous Sn₇₁Hf₂₉ oxide", "nominal_atomic_percent": {"Hf": 9.67, "O": 66.67, "Sn": 23.67}, "how_its_cells_were_made": "The learned potential PET-MAD-S 1.6 cooled 6 melts of about 102 atoms (starting temperature 3800 to 4500 K) at 86 to 250 K/ps, with its pressure corrected to DFT's, to 45% of their starting temperature, and then to 300 K in a few ps. VASP, in r²SCAN+rVV10 without spin, then relaxed each glass's atoms and volume at 0 K. Springs kept the hot anions from pairing. So fast a quench leaves more disorder than a real glass has, and the composition may really crystallise or unmix.", "cell": "Number 4 of 6. One cell's values scatter about the glass's.", "atoms_in_the_cell": {"Hf": 10, "O": 68, "Sn": 24}, "structure": {"method": "A learned potential's quench, last relaxed in r²SCAN+rVV10 by our DFT code.", "cubic_cell_side_angstrom": 10.946, "positions_angstrom": {"Hf": [[2.04, 7.65, 2.02], [9.63, 7.45, 7.42], [1.83, 1.71, 5.94], [0.37, 10.26, 7.89], [2.66, 2.04, 0.99], [6.71, 5.72, 8.14], [0.0, 0.55, 2.6], [4.93, 2.75, 3.43], [7.54, 7.91, 0.43], [2.01, 7.97, 9.24]], "O": [[1.58, 8.59, 7.24], [3.77, 7.41, 10.22], [3.3, 2.76, 4.8], [6.88, 5.1, 2.72], [6.12, 3.75, 7.23], [6.08, 8.05, 1.88], [0.42, 6.78, 2.84], [0.74, 2.85, 1.16], [2.02, 5.85, 9.03], [8.09, 5.95, 0.55], [6.5, 9.52, 7.84], [6.67, 7.08, 9.63], [6.22, 6.79, 4.68], [1.77, 1.62, 10.13], [0.55, 1.76, 4.14], [6.94, 10.73, 2.03], [10.43, 7.95, 5.36], [8.92, 1.92, 5.11], [1.24, 7.95, 0.18], [8.82, 5.86, 8.49], [1.35, 10.02, 9.71], [10.32, 0.3, 0.57], [1.12, 4.34, 3.64], [3.39, 6.51, 3.28], [3.58, 9.41, 8.74], [8.61, 9.21, 10.07], [4.93, 4.6, 4.14], [10.66, 5.53, 0.16], [10.0, 0.56, 8.94], [2.45, 5.77, 5.92], [7.76, 7.09, 6.7], [5.03, 9.42, 4.68], [9.84, 10.29, 3.87], [2.82, 0.16, 5.32], [10.74, 8.21, 9.0], [4.65, 1.33, 8.43], [2.66, 3.29, 7.46], [6.44, 2.68, 1.63], [8.41, 7.48, 3.57], [6.23, 1.73, 4.75], [2.08, 0.61, 2.34], [7.19, 4.26, 9.74], [9.23, 1.65, 2.53], [4.66, 0.53, 2.93], [5.02, 5.53, 0.98], [9.31, 8.42, 1.33], [2.2, 5.69, 1.16], [7.27, 0.88, 10.26], [3.56, 9.12, 2.03], [7.56, 9.84, 5.16], [8.36, 4.36, 5.61], [2.01, 8.54, 4.12], [0.57, 9.42, 2.15], [1.89, 0.66, 7.71], [0.1, 0.36, 6.2], [0.13, 6.14, 6.96], [3.56, 3.3, 2.18], [3.63, 3.4, 10.43], [6.03, 9.36, 10.61], [9.57, 4.6, 3.19], [4.81, 5.15, 8.92], [9.12, 2.89, 0.06], [7.88, 0.95, 7.17], [9.32, 9.59, 7.27], [0.43, 3.38, 6.21], [3.93, 0.48, 0.2], [5.24, 7.22, 7.34], [10.73, 3.64, 9.01]], "Sn": [[9.24, 4.74, 10.07], [2.94, 4.73, 4.3], [3.08, 10.22, 3.68], [0.38, 4.86, 1.85], [6.68, 4.5, 0.76], [10.77, 1.95, 10.25], [3.48, 5.42, 10.55], [7.99, 1.41, 1.05], [5.1, 10.12, 1.19], [4.41, 3.25, 8.47], [10.3, 3.31, 4.52], [5.33, 6.45, 2.9], [5.24, 8.38, 9.03], [1.38, 7.42, 5.66], [8.04, 5.72, 4.2], [10.6, 9.26, 10.94], [6.31, 10.79, 3.97], [7.38, 2.63, 6.2], [9.2, 10.93, 5.69], [3.12, 0.34, 9.24], [7.98, 10.67, 8.81], [6.29, 8.35, 6.0], [1.12, 4.58, 7.71], [10.12, 8.35, 3.28]]}}, "density": {"method": "The volume that VASP's r²SCAN+rVV10 gave after the learned potential's quench.", "known_error": "It was 4% from the measured density (root mean square) in 45 oxide glasses and dense films.", "g_per_cm3": 7.24}, "thermal_conductivity": {"method": "Calculated by the harmonic theory of Allen and Feldman, in r²SCAN+rVV10 without spin, by our plane-wave PAW DFT code. That relaxed the cell's atoms again at its volume, to 0.003 eV/Å, and found its force constants by perturbation theory, at 500 eV and Γ. They were interpolated to 4×4×4 wavevectors, with the long-ranged forces of the Born charges. A mode's diffusivity sums its couplings to the others by the heat flux, and we gave that sum's delta function a Gaussian's standard deviation of 1.1 meV, which is four spacings of the lower half of the modes. The modes have Bose–Einstein statistics, and the structure is frozen at every temperature. Anharmonicity, the long free paths of sound waves, any electrons' heat and a film's interfaces are left out.", "known_error": "It usually reads low, and it failed its check on films. For about 55 bulk oxide glasses at room temperature, it gave a median 0.8 of the measured value, and 0.65 to 1.1 for eight in ten. About a quarter of those were measured as diffusivities, which we multiplied by our own heat capacities. For 19 oxide and nitride films the median was 0.8 too, but that range was 0.5 to 1.6, and it predicted the changes between one laboratory's films no better than assuming none. In–Zn and In–Ga–Zn oxides read 0.45 to 0.75, and no oxide of Hf or Zr could be checked. Other temperatures are nearly unchecked, and the cold values can be much lower still, as Si₃N₄'s was at 100 K.", "at_300_k_w_per_m_k": 0.77, "along_x_y_and_z_at_300_k_w_per_m_k": [0.753, 0.777, 0.781], "by_temperature_w_per_m_k": {"100 K": 0.412, "150 K": 0.549, "200 K": 0.648, "250 K": 0.719, "300 K": 0.77, "400 K": 0.834, "500 K": 0.87, "600 K": 0.891}}, "dielectric_response": {"method": "Perturbation theory in r²SCAN+rVV10 by our DFT code, on a shifted 2×2×2 mesh, with the ions' part from the harmonic modes at Γ. One soft mode can dominate that part in a cell.", "known_error": "These weren't themselves checked against measurements. In 356 oxide cells both constants were a median 2% above those of a method in VASP, whose static constant erred by about 25% against measured oxides. That one was 1.6 to 1.8 times too high for five of nine films with much La or Zr, and only 0.4 to 0.6 of the four highest measured constants, those of Nb₂O₅, SrTa₂O₆, LaLuO₃ and a bismuth borate.", "electronic_dielectric_constant": 4.22, "static_dielectric_constant": 16.5, "mean_born_charges_e": {"Hf": 4.89, "O": -2.18, "Sn": 4.14}}, "notes_on_the_results": {"remarks": ["1 of the 6 melts showed Bragg peaks at first, and ended amorphous only when cooled again, faster."]}, "run_times": ["r²SCAN+rVV10 relaxation, perturbation theory with a field and Allen–Feldman sums in our DFT code (102 atoms): 757 s on 16 vCPUs (AMD EPYC)."]}